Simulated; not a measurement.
{"material": "amorphous C₆₄Si₃₆ at 2.043 g/cm³", "family": "covalent amorphous films", "design": {"base": "C", "second": "Si", "second_percent": 36, "third": null, "third_percent": 0, "fourth": null, "fourth_percent": 0, "packing": 75}, "nominal_atomic_percent": {"C": 64.0, "Si": 36.0}, "method": "One cell of this glass, which learned potentials quenched from the melt and DFT then relaxed. One cell's values scatter about the glass's. Springs hindered gas molecules from forming while it was hot, and where there is Si they also hinder any O from bonding to C or H. The density is an input. So fast a quench leaves far more dangling bonds than a real film has, and the composition may really crystallise or unmix. VASP then calculated the cells in r²SCAN+rVV10 at one k-point, without spin. A cell counts as relaxed if no force is over 0.15 eV/Å. A learned potential proposes how the ions follow a strain or a field, and directions in which it slides are pinned. That can leave one cell's modulus a fifth too high. The moduli are Voigt's averages, an upper bound. Neighbours are counted within 0.4 Å of the sum of their covalent radii but not across four-membered rings, and their means are over the atoms other than hydrogen. The mean bond length averages each kind of bond's median, and leaves out bonds to hydrogen. The formation energy is from the elements' crystals and molecules, whose runs had their own cutoff and k-meshes, with no correction. The electrons' responses are plain r²SCAN's. The spectrum is of independent electrons on a finer mesh, with the empty bands raised by HSE06's shift. The index is at 633 nm, from ε∞ in a finite field, with that spectrum's dispersion. A defect's absorption can pull a cell's index below √ε∞.", "check_against_measurements": {"summary": "Against measurements on deposited films, at their measured densities, this method's mean error, and its root-mean-square error in a change, were: Young's modulus 15% high and 31% (9 cases, and 4 with no value); index 31% high and 76% (10 cases, and 7 with no value); dielectric constant κ 4% low and 23% (13 cases, and 1 with no value). Over amorphous materials of all sorts, they were 1% high and 2% for 50 bond lengths, and 1% high and 13% for 53 coordination numbers. The index did no better than predicting no change. No formation energy or thermal conductivity was compared.", "properties": {"Young's modulus": {"bar": "missed, with an error in a change of 31%, against a bar of 22% and 143% for predicting no change", "least_change_taken_as_resolved": "37%"}, "dielectric constant κ": {"bar": "missed, with an error in a change of 23%, against a bar of 15% and 40% for predicting no change", "least_change_taken_as_resolved": "27%"}, "mean bond length": {"bar": "missed, with an error in a change of 2.7% among films, against a bar of 2% and 22% for predicting no change", "least_change_taken_as_resolved": "4%"}, "mean coordination number": {"bar": "missed, with an error in a change of 13% (15% among films), against a bar of 10% and 69% for predicting no change", "least_change_taken_as_resolved": "17%"}}, "failed": {"refractive index": "an error in a change of 76%, against a bar of 3.5% and 18% for predicting no change"}}, "atoms_in_the_cell": {"C": 64, "Si": 36}, "density_g_per_cm3": 2.043, "youngs_modulus_gpa": 147.942, "mean_coordination": 3.38, "mean_bond_length_angstrom": 1.823, "formation_energy_ev_per_atom": 0.477, "pressure_gpa": -5.697, "bulk_modulus_gpa": 80.074, "shear_modulus_gpa": 62.052, "hse06_gap_between_levels_at_gamma_ev": 0.163, "failures": ["It gave no response to a field. Its gap in r²SCAN is under 0.25 eV, which is too narrow for a finite field."], "structure_from_the_learned_potential": {"cubic_cell_side_angstrom": 11.31, "positions_angstrom": {"C": [[5.486, 5.759, 10.064], [1.961, 1.585, 2.356], [3.457, 6.252, 4.612], [4.093, 8.426, 9.667], [2.23, 9.163, 0.53], [9.721, 10.737, 7.415], [10.958, 2.3, 3.812], [7.633, 3.351, 6.484], [0.897, 6.033, 3.169], [0.89, 2.943, 4.119], [10.297, 2.836, 7.209], [8.144, 1.91, 8.89], [10.623, 7.817, 6.003], [9.519, 11.207, 1.457], [6.513, 7.404, 7.697], [10.501, 9.382, 0.124], [1.961, 2.704, 3.179], [6.484, 3.9, 6.741], [0.045, 6.415, 2.382], [3.115, 3.594, 9.293], [5.651, 11.044, 8.835], [5.201, 2.028, 0.606], [3.073, 0.184, 0.737], [0.585, 7.714, 6.206], [8.678, 3.143, 3.299], [7.392, 8.036, 10.905], [4.029, 0.036, 11.044], [7.82, 4.203, 3.274], [9.73, 2.907, 4.364], [5.889, 0.874, 9.731], [0.698, 10.979, 1.377], [5.449, 4.607, 7.189], [9.679, 1.022, 2.226], [9.467, 8.079, 8.643], [2.629, 2.412, 9.036], [6.285, 6.409, 4.781], [6.603, 10.601, 7.908], [11.001, 11.082, 7.749], [4.918, 4.869, 1.981], [2.34, 11.151, 8.771], [7.527, 1.649, 1.328], [0.746, 8.189, 9.237], [7.736, 7.097, 2.478], [6.44, 2.454, 1.18], [6.932, 8.192, 2.601], [3.956, 3.649, 2.156], [10.923, 1.335, 2.826], [7.951, 4.761, 0.48], [1.999, 10.483, 0.893], [10.778, 7.425, 8.991], [0.777, 0.785, 2.223], [10.668, 10.434, 1.04], [4.066, 2.406, 1.395], [0.979, 3.977, 5.039], [3.045, 1.401, 1.487], [8.569, 10.954, 10.148], [8.614, 5.152, 8.893], [5.058, 0.999, 10.904], [1.953, 1.253, 8.737], [8.705, 2.128, 2.137], [6.773, 2.003, 9.441], [2.883, 3.763, 3.038], [3.752, 6.989, 5.861], [6.276, 3.267, 9.635]], "Si": [[0.118, 4.569, 11.08], [3.979, 8.406, 0.276], [3.624, 8.257, 4.281], [4.928, 5.946, 3.603], [9.336, 3.291, 0.493], [2.308, 7.733, 6.799], [8.73, 3.447, 8.017], [9.518, 1.394, 10.137], [0.689, 8.408, 11.117], [2.4, 5.072, 10.368], [5.85, 7.505, 9.49], [10.748, 6.635, 0.697], [7.843, 11.196, 0.593], [2.12, 5.107, 4.133], [10.365, 5.674, 9.387], [4.904, 4.253, 8.976], [11.286, 1.525, 8.323], [8.216, 0.102, 8.323], [9.512, 6.229, 5.792], [10.606, 4.075, 5.766], [6.467, 9.082, 0.942], [7.912, 5.919, 4.026], [6.708, 4.184, 1.781], [5.466, 6.346, 6.481], [3.952, 10.354, 9.437], [7.167, 4.787, 10.128], [6.052, 8.25, 4.35], [6.889, 9.079, 6.78], [8.946, 9.11, 10.285], [9.343, 8.996, 6.944], [8.336, 6.65, 0.731], [1.103, 9.91, 8.183], [8.299, 6.691, 7.836], [4.317, 5.899, 0.333], [8.935, 2.065, 5.932], [2.495, 7.316, 9.067]]}}, "structure_relaxed_by_dft": {"cubic_cell_side_angstrom": 11.31, "positions_angstrom": {"C": [[5.484, 5.75, 10.033], [1.957, 1.581, 2.359], [3.487, 6.215, 4.594], [4.084, 8.432, 9.666], [2.246, 9.14, 0.578], [9.654, 10.814, 7.384], [10.966, 2.282, 3.835], [7.618, 3.286, 6.492], [0.878, 6.068, 3.204], [0.895, 2.936, 4.121], [10.3, 2.836, 7.196], [8.152, 1.927, 8.917], [10.645, 7.899, 6.026], [9.507, 11.179, 1.5], [6.514, 7.419, 7.673], [10.489, 9.38, 0.147], [1.961, 2.7, 3.177], [6.472, 3.855, 6.726], [0.006, 6.466, 2.439], [3.098, 3.635, 9.292], [5.615, 11.058, 8.817], [5.206, 1.995, 0.623], [3.063, 0.184, 0.741], [0.633, 7.816, 6.208], [8.693, 3.143, 3.288], [7.381, 8.03, 10.882], [4.013, 0.041, 11.045], [7.834, 4.211, 3.268], [9.722, 2.903, 4.368], [5.865, 0.876, 9.698], [0.691, 10.961, 1.399], [5.448, 4.604, 7.143], [9.678, 1.005, 2.252], [9.482, 8.116, 8.644], [2.598, 2.439, 9.046], [6.327, 6.39, 4.766], [6.568, 10.597, 7.863], [10.947, 11.099, 7.773], [4.942, 4.881, 1.963], [2.279, 11.162, 8.811], [7.524, 1.623, 1.347], [0.76, 8.22, 9.278], [7.757, 7.087, 2.462], [6.45, 2.438, 1.178], [6.919, 8.175, 2.608], [3.975, 3.643, 2.167], [10.922, 1.312, 2.858], [7.969, 4.738, 0.435], [1.997, 10.476, 0.894], [10.777, 7.424, 9.028], [0.778, 0.767, 2.234], [10.655, 10.406, 1.081], [4.081, 2.383, 1.414], [0.988, 3.993, 5.028], [3.041, 1.396, 1.495], [8.545, 10.953, 10.156], [8.609, 5.175, 8.863], [5.049, 1.0, 10.905], [1.94, 1.284, 8.739], [8.726, 2.128, 2.13], [6.765, 2.014, 9.425], [2.89, 3.76, 3.029], [3.775, 6.954, 5.852], [6.266, 3.277, 9.556]], "Si": [[0.109, 4.59, 11.085], [4.006, 8.391, 0.289], [3.587, 8.208, 4.214], [4.958, 5.944, 3.587], [9.368, 3.263, 0.479], [2.297, 7.539, 6.787], [8.721, 3.47, 8.012], [9.511, 1.373, 10.142], [0.676, 8.389, 11.172], [2.419, 5.065, 10.413], [5.852, 7.511, 9.466], [10.731, 6.625, 0.734], [7.831, 11.168, 0.627], [2.124, 5.121, 4.106], [10.418, 5.661, 9.301], [4.882, 4.251, 8.913], [11.289, 1.565, 8.316], [8.15, 0.099, 8.357], [9.566, 6.284, 5.809], [10.626, 4.097, 5.775], [6.454, 9.058, 0.948], [7.954, 5.929, 4.02], [6.733, 4.176, 1.764], [5.499, 6.342, 6.451], [3.926, 10.367, 9.434], [7.174, 4.789, 10.075], [6.059, 8.252, 4.354], [6.886, 9.09, 6.74], [8.951, 9.099, 10.283], [9.341, 9.04, 6.946], [8.332, 6.644, 0.708], [1.004, 9.935, 8.29], [8.304, 6.735, 7.841], [4.353, 5.894, 0.32], [8.951, 2.034, 5.915], [2.496, 7.314, 9.082]]}}, "run_times": ["melt and quenches on learned NEPs in LAMMPS, and an anneal on PET-MAD-S 1.6, 6 runs (100 atoms): 5,454 to 5,606 s each on 4 vCPUs (AMD EPYC).", "r²SCAN+rVV10 relaxation in VASP, 4 runs (100 atoms): 272 to 1,191 s each on 16 vCPUs (AMD EPYC, Intel Xeon).", "a step, with no result, 3 runs: 61 to 85 s each on 16 vCPUs (AMD EPYC, Intel Xeon).", "r²SCAN+rVV10 elastic constants in VASP, 4 runs (100 atoms): 1,021 to 1,401 s each on 16 vCPUs (AMD EPYC).", "HSE06 levels in VASP, 3 runs (100 atoms): 126 to 836 s each on 16 vCPUs (AMD EPYC, Intel Xeon).", "r²SCAN optical spectrum in VASP, 3 runs (100 atoms): 529 to 868 s each on 16 vCPUs (AMD EPYC)."]}